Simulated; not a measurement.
{"film": "amorphous In–Ga oxide (In:Ga = 2:1)", "defect": "one added H", "series": "Added H atoms in amorphous In–Ga oxide (In:Ga = 2:1), from site to site", "method": "Plane-wave PAW DFT in our DFT code, at the one k-point (¼, ¼, ¼) and at the film's own fixed lattice. r²SCAN found the structures, with the middle of a smooth cutoff at 330 eV in the searches and then at 540 eV. HSE06, DD-PBE0 and HISS are single points at those structures, at 510 eV. DD-PBE0 has 1/ε∞ = 0.259 of exact exchange, by the film's calculated ε∞, and HISS is a double range-separated hybrid. An even number of electrons was relaxed without spin, and then tested for a lower magnetic state in r²SCAN, but in the hybrids only at saddles with a narrow gap. \"HSE06, relaxed\" is no single point, but has each structure converged again in HSE06. At each charge DFT relaxed starting structures about the site, and for a full shell that stayed there a learned potential proposed more. The lowest form at the site was taken, which needn't be the lowest in the cell. Where hops were searched, it then settled, step by step, into any lower minimum that it reaches with its electrons kept, either over less than 0.2 eV or, if that minimum is no hop away, by a way no higher than its lowest hop. Values are for the settled form unless they say otherwise. H was searched throughout one sphere, of radius 3.5 Å about an O, so its forms lie at different places. At +1 it's a hydroxyl. At −1 it was searched as H⁻ on metal, and separately as a hydroxyl beside two electrons that metals trap within 4.2 Å of the H, and a level takes the lower of those in each method unless it says otherwise. That second search mostly began by drawing two metals together as the O between them made way. It had no learned potential, hops or settling, so how fast its form arises is unknown, and charge 0 wasn't started from it. A hop moves an O or H by over 1.5 Å to another site, or changes what an H is bonded to. It keeps any trapped electrons at every minimum and saddle on its way, and in r²SCAN has a barrier back of at least 0.15 eV. Its barrier is r²SCAN's highest saddle over the start, with no zero-point energy or correction for images. Where it has several, those within 0.1 eV of that one were tested too, and some lower ones, as where its prefactor is large. Its rate adds the waiting time over any of them that lengthens the wait by a quarter or more in some method. An untested one may still be the slowest. A rate is along that one way, and counts no time in any minimum but the start. A hop's end may fall further. A single hop may be undone, so these aren't the activation energies of diffusion. Climbing-image nudged elastic bands (NEBs) ran towards the likeliest neighbouring minima. A saddle was sought at each hump, and any that converged was relaxed down both sides, until saddles, or NEBs with no hump, joined the two ends, or a few rounds had run. The lowest hops found are given, with each sort of end in turn. Rates are from harmonic transition-state theory with quantum modes and no thermal expansion, times Skodje and Truhlar's tunnelling factor for a parabolic barrier. A prefactor is one saddle's rate divided by exp(−barrier/kT), so it includes the zero-point energy, which the barrier leaves out. Every method's rate has r²SCAN's prefactor, in which any other mode within 15 cm⁻¹ of zero counts as 15. The modes are the whole cell's, at the lower cutoff. Structures and charges are r²SCAN's. In, Ga and Zn count as bonded to O within 2.65, 2.35 and 2.5 Å, and to H within 2.45, 2.2 and 2.25. A bond to O is broken or made if it passes that by 0.15 Å on both sides. Coordinates are in Å from the O, the vacant site, the H or the middle of two H.", "film's_making": "The film is modelled by 8 cubic, periodic and stoichiometric cells of 180 atoms, with no surface and no hydrogen of their own. A learned potential cooled each from a melt, at 10 K/ps from 1,900 to 700 K, at no pressure. r²SCAN relaxed the cells to zero pressure, though a cube keeps a shear stress of about 1 GPa, and aged them: it put a vacancy (neutral, and +2) or a proton at each O, or a hydride beside each metal atom, relaxed, undid that and relaxed again, and kept any form that was over 0.04 eV lower with no O–O or metal–metal bond. A wider search can still find lower ones. A sputtered or ALD film isn't made so, and its structure may differ.", "known_errors": "At 34 sites r²SCAN's search was repeated with twice the effort and another seed. Of their 50 lowest barriers, 37 stayed within 0.05 eV. The rest moved by a median of 24%, and three several-fold, mostly as the defect began in another form. At the full cutoff and with opposite finite differences, 12 hops' r²SCAN prefactors moved by 0.08 of a decade (root mean square; 20%), but the harmonic approximation itself wasn't tested. Converged again in cells eight times as large, in r²SCAN at the lower cutoff, 61 barriers moved by 0.10 eV (root mean square; 12% of their mean), and most where the defect rearranges the film widely. Nine more had saddles whose filled level lay over r²SCAN's conduction edge or within 0.3 eV of it, and at least four of those ionised. Even with their electrons kept at the defect, the nine fell by 25% on average (17% in HSE06 at those structures), and two by over 75%. At the same structures, 31 r²SCAN barriers differed in VASP by 0.05 eV (root mean square; 6%). Against the RPA at the same structures, 36 barriers of defects with H were on average 12% lower in r²SCAN, and 7 to 8% in HSE06 and DD-PBE0, while HISS's scattered by 12%. For 24 of bare vacancies, the root mean square difference was 5% in HSE06 and DD-PBE0, 10% in r²SCAN and 14% in HISS. ", "lab_check": "We found no measurement of single hops in a film, or of H⁻'s, so only H⁺'s long-range diffusion was tested. For H⁺ in crystalline In₂O₃, HSE06's diffusivity at 450 °C was 6 times the measured one, within our bar of 30 times, but its activation energy was 44% (0.21 eV) too high, which misses our bar of 25%. In amorphous InGaZnO₄, HSE06's diffusivity (a geometric mean of eight cells) was off from four measured ones by a factor of 12 (from the logarithms' root mean square), within the bar of 30, being about 12 times too low at 100 °C and 19 times too high at 400. Its activation energy was 54% (0.44 eV) over the slope through those four, which misses the bar of 25%, and the other methods' were 46 to 68% over. The search was widened after the first comparison, in which HSE06 had a factor of 14 and 61%. The four are from one study, by way of a later paper's figure, of films rich in H whose ratio we took to be 1:1:1, and don't lie on one line: deuterium's slope up to 200 °C is 0.89 eV, and H's from 300 °C is 1.29. In crystalline ZnO, where we set no bar as measured slopes disagree, HSE06's diffusivity at 300 °C was about 85 times two measured ones, which traps may lower. Models of films' anneals and transistors' drift that were built on like calculations have missed their tests against measurements.", "cell": {"atoms": "In48 Ga24 O108", "side_Å": 13.21, "film's_density_g/cm³": 6.44}, "site": "cell 7, site 161, an O that was chosen at random, apart from its cell's others", "charges": [{"charge": "+1", "start": {"hydrogen_is": "a hydroxyl", "hydrogen": [{"nearest_O_Å": 0.977, "next_O_Å": 1.99, "between_those_O_Å": 2.9, "nearest_O's_metals": "In at 2.13 Å (5 O), In at 2.14 Å (6 O)", "Bader_charge_e": 0.61}]}, "search": "13 relaxations at neighbouring places, 40 NEBs and 44 saddles", "hops": [{"hop": "the proton moves to another O", "saddles_on_the_way": 1, "H_moves_Å": [1.52], "film's_change": {"furthest_move": "In by 1.45 Å", "move_over_0.5_Å": "1 In", "bonds_broken": "3 In–O", "bonds_made": "2 In–O"}, "saddle": {"its_unstable_mode_moves_most": "In", "hydrogen": [{"nearest_O_Å": 0.981, "next_O_Å": 2.0, "between_those_O_Å": 2.65, "nearest_O's_metals": "Ga at 2.04 Å (5 O), Ga at 2.08 Å (5 O), In at 2.10 Å (6 O)", "Bader_charge_e": 0.63}], "atoms_within_3.5_Å_of_the_moving_H_xyz": "H 0.00 0.00 0.00; O -0.01 -0.94 -0.30; O -1.21 0.66 1.45; O 1.90 1.43 -0.40; In -0.85 -1.77 1.45; Ga -1.08 -1.20 -2.02; O -0.15 0.33 -2.60; Ga 1.60 -2.07 -0.96; Ga 1.67 0.79 -2.24; O -1.01 2.72 -0.74; O -2.64 -1.31 -1.06; O 1.60 -2.55 0.93; In -2.66 1.67 0.34; O 2.69 -0.72 -1.71; O 0.04 -1.11 3.15; Ga 3.21 0.85 0.76; O 0.35 -2.39 -2.43", "imaginary_wavenumber_cm⁻¹": 87}, "end": {"hydrogen_is": "a hydroxyl", "hydrogen": [{"nearest_O_Å": 0.984, "next_O_Å": 1.82, "between_those_O_Å": 2.74, "nearest_O's_metals": "Ga at 2.05 Å (5 O), In at 2.11 Å (5 O), Ga at 2.17 Å (5 O)", "Bader_charge_e": 0.62}]}, "end_over_the_start_eV": {"r²SCAN": 0.41, "HSE06": 0.33, "DD-PBE0": 0.33, "HISS": 0.24, "HSE06, relaxed": 0.28}, "barrier_eV": {"r²SCAN": 0.86, "HSE06": 0.96, "DD-PBE0": 0.97, "HISS": 1.1, "HSE06, relaxed": 0.94}, "barrier's_range_across_methods": {"eV": 0.24, "percent_of_their_mean": 25}, "zero-point_change_eV": -0.04, "rates": {"100 °C": {"prefactor_THz": 28.0, "log10_of_the_rate_per_second": {"r²SCAN": 1.8, "HSE06": 0.5, "DD-PBE0": 0.4, "HISS": -1.4, "HSE06, relaxed": 0.7}, "range_in_decades": 3.2, "H's_rate_over_D's": 1.0}, "250 °C": {"prefactor_THz": 23.0, "log10_of_the_rate_per_second": {"r²SCAN": 5.1, "HSE06": 4.2, "DD-PBE0": 4.1, "HISS": 2.8, "HSE06, relaxed": 4.3}, "range_in_decades": 2.3, "H's_rate_over_D's": 1.0}, "400 °C": {"prefactor_THz": 22.0, "log10_of_the_rate_per_second": {"r²SCAN": 6.9, "HSE06": 6.2, "DD-PBE0": 6.1, "HISS": 5.1, "HSE06, relaxed": 6.3}, "range_in_decades": 1.8, "H's_rate_over_D's": 1.0}}}, {"hop": "the proton moves to another O", "saddles_on_the_way": 3, "H_moves_Å": [2.13], "film's_change": {"furthest_move": "In by 1.52 Å", "move_over_0.5_Å": "1 In and 1 O", "bonds_broken": "3 In–O and 1 Ga–O", "bonds_made": "3 In–O"}, "saddle": {"its_unstable_mode_moves_most": "In", "hydrogen": [{"nearest_O_Å": 1.004, "next_O_Å": 1.61, "between_those_O_Å": 2.54, "nearest_O's_metals": "In at 2.16 Å (5 O), In at 2.17 Å (6 O), In at 2.30 Å (6 O)", "Bader_charge_e": 0.6}], "atoms_within_3.5_Å_of_the_moving_H_xyz": "H 0.00 0.00 0.00; O 0.22 -0.91 0.36; O -0.83 0.95 -1.01; In -0.64 -1.44 -1.56; In -0.07 2.48 0.31; In -0.05 -0.49 2.60; O -0.77 1.54 2.13; In 2.24 -1.68 0.35; O 0.48 -0.85 -3.11; O 2.10 -0.73 2.39; O -1.84 -1.60 2.23; O 3.35 0.19 -0.31; O -2.59 -2.01 -1.06; O 2.24 2.31 1.31", "imaginary_wavenumber_cm⁻¹": 97}, "end": {"hydrogen_is": "a hydroxyl", "hydrogen": [{"nearest_O_Å": 0.971, "next_O_Å": 2.44, "between_those_O_Å": 2.74, "nearest_O's_metals": "In at 2.17 Å (6 O), In at 2.21 Å (5 O), In at 2.37 Å (6 O)", "Bader_charge_e": 0.56}]}, "end_over_the_start_eV": {"r²SCAN": 1.04, "HSE06": 1.01, "DD-PBE0": 1.01, "HISS": 1.0, "HSE06, relaxed": 0.98}, "barrier_eV": {"r²SCAN": 1.41, "HSE06": 1.48, "DD-PBE0": 1.49, "HISS": 1.64, "HSE06, relaxed": 1.48}, "barrier's_range_across_methods": {"eV": 0.23, "percent_of_their_mean": 15}, "zero-point_change_eV": -0.06, "rates": {"100 °C": {"prefactor_THz": 78.0, "log10_of_the_rate_per_second": {"r²SCAN": -5.1, "HSE06": -6.1, "DD-PBE0": -6.3, "HISS": -8.2, "HSE06, relaxed": -6.1}, "range_in_decades": 3.1, "H's_rate_over_D's": 1.2}, "250 °C": {"prefactor_THz": 57.0, "log10_of_the_rate_per_second": {"r²SCAN": 0.2, "HSE06": -0.5, "DD-PBE0": -0.6, "HISS": -2.0, "HSE06, relaxed": -0.5}, "range_in_decades": 2.2, "H's_rate_over_D's": 1.2}, "400 °C": {"prefactor_THz": 49.0, "log10_of_the_rate_per_second": {"r²SCAN": 3.2, "HSE06": 2.6, "DD-PBE0": 2.5, "HISS": 1.4, "HSE06, relaxed": 2.6}, "range_in_decades": 1.7, "H's_rate_over_D's": 1.1}}}, {"hop": "the proton moves to another O", "saddles_on_the_way": 3, "H_moves_Å": [3.07], "film's_change": {"furthest_move": "In by 1.51 Å", "move_over_0.5_Å": "2 In and 3 O", "bonds_broken": "4 In–O and 1 Ga–O", "bonds_made": "3 In–O"}, "saddle": {"its_unstable_mode_moves_most": "H", "hydrogen": [{"nearest_O_Å": 1.163, "next_O_Å": 1.26, "between_those_O_Å": 2.38, "nearest_O's_metals": "In at 2.12 Å (5 O), In at 2.17 Å (4 O), In at 2.29 Å (6 O)", "Bader_charge_e": 0.6}], "atoms_within_3.5_Å_of_the_moving_H_xyz": "H 0.00 0.00 0.00; O 0.60 -0.80 -0.60; O -0.22 1.05 0.65; In 2.02 0.29 0.84; In -0.59 -0.12 -2.22; In -1.12 0.17 2.33; O 1.08 -0.54 2.53; In -0.48 2.97 -0.15; O -1.18 1.90 -2.13; O -2.23 -1.56 1.59; O -2.20 -1.51 -1.77; In 1.11 -2.87 -0.94; O 2.78 1.64 -0.58; O 1.15 0.90 -3.06", "imaginary_wavenumber_cm⁻¹": 719}, "end": {"hydrogen_is": "a hydroxyl", "hydrogen": [{"nearest_O_Å": 0.991, "next_O_Å": 1.62, "between_those_O_Å": 2.58, "nearest_O's_metals": "In at 2.08 Å (5 O), In at 2.10 Å (6 O)", "Bader_charge_e": 0.6}]}, "end_over_the_start_eV": {"r²SCAN": 1.25, "HSE06": 1.28, "DD-PBE0": 1.29, "HISS": 1.39, "HSE06, relaxed": 1.27}, "barrier_eV": {"r²SCAN": 1.49, "HSE06": 1.55, "DD-PBE0": 1.57, "HISS": 1.71, "HSE06, relaxed": 1.55}, "barrier's_range_across_methods": {"eV": 0.22, "percent_of_their_mean": 14}, "zero-point_change_eV": -0.14, "rates": {"100 °C": {"prefactor_THz": 2400.0, "log10_of_the_rate_per_second": {"r²SCAN": -4.7, "HSE06": -5.6, "DD-PBE0": -5.8, "HISS": -7.7, "HSE06, relaxed": -5.6}, "range_in_decades": 3.0, "H's_rate_over_D's": 3.9}, "250 °C": {"prefactor_THz": 770.0, "log10_of_the_rate_per_second": {"r²SCAN": 0.5, "HSE06": -0.1, "DD-PBE0": -0.2, "HISS": -1.6, "HSE06, relaxed": -0.1}, "range_in_decades": 2.1, "H's_rate_over_D's": 2.7}, "400 °C": {"prefactor_THz": 420.0, "log10_of_the_rate_per_second": {"r²SCAN": 3.5, "HSE06": 3.0, "DD-PBE0": 2.9, "HISS": 1.8, "HSE06, relaxed": 3.0}, "range_in_decades": 1.6, "H's_rate_over_D's": 2.2}}}]}, {"charge": "−1", "start": {"hydrogen_is": "H on metal", "hydrogen": [{"nearest_O_Å": 2.53, "its_metals": "In at 1.74 Å (5 O)", "Bader_charge_e": -0.38}]}, "search": "22 relaxations at neighbouring places, 11 NEBs and 15 saddles", "ionising": "It can give electrons to the conduction band, as it becomes a hydroxyl. In r²SCAN the lowest such way found has its top 0.56 eV over the start. That is only an upper bound, and has no rate, since the band lies well over its true edge at this k-point.", "hops": [{"hop": "H moves among the metals", "saddles_on_the_way": 1, "H_moves_Å": [2.24], "film's_change": {"furthest_move": "O by 1.24 Å", "move_over_0.5_Å": "6 O, 2 In and 1 Ga", "bonds_broken": "3 In–O", "bonds_made": "3 In–O"}, "saddle": {"its_unstable_mode_moves_most": "H", "hydrogen": [{"nearest_O_Å": 2.498, "its_metals": "In at 1.93 Å (4 O), Ga at 2.04 Å (4 O)", "Bader_charge_e": -0.44}], "atoms_within_3.5_Å_of_the_moving_H_xyz": "H 0.00 0.00 0.00; In -1.40 0.86 1.03; Ga 1.84 -0.29 -0.82; O 1.98 -1.27 0.83; O 0.99 0.47 -2.39; O -0.68 2.58 -0.05; O 0.94 0.91 2.35; O -2.79 -0.37 -0.06; O -1.19 -2.39 1.40; O 2.70 1.33 -0.35; In -0.14 2.27 -2.11; In -2.18 -2.29 -0.40; Ga 2.37 1.73 1.37; O -1.07 -2.29 -2.09; In 0.73 -3.13 1.32", "imaginary_wavenumber_cm⁻¹": 96}, "end": {"hydrogen_is": "H on metal", "hydrogen": [{"nearest_O_Å": 2.529, "its_metals": "Ga at 1.56 Å (4 O)", "Bader_charge_e": -0.39}]}, "end_over_the_start_eV": {"r²SCAN": 0.03, "HSE06": 0.29, "DD-PBE0": 0.31, "HISS": 0.59, "HSE06, relaxed": 0.27}, "barrier_eV": {"r²SCAN": 0.23, "HSE06": 0.52, "DD-PBE0": 0.55, "HISS": 0.9, "HSE06, relaxed": 0.52}, "barrier's_range_across_methods": {"eV": 0.67, "percent_of_their_mean": 123}, "zero-point_change_eV": -0.13, "rates": {"100 °C": {"prefactor_THz": 280.0, "log10_of_the_rate_per_second": {"r²SCAN": 11.3, "HSE06": 7.4, "DD-PBE0": 7.0, "HISS": 2.3, "HSE06, relaxed": 7.4}, "range_in_decades": 9.1, "H's_rate_over_D's": 1.3}, "250 °C": {"prefactor_THz": 130.0, "log10_of_the_rate_per_second": {"r²SCAN": 11.9, "HSE06": 9.1, "DD-PBE0": 8.8, "HISS": 5.4, "HSE06, relaxed": 9.1}, "range_in_decades": 6.5, "H's_rate_over_D's": 1.2}, "400 °C": {"prefactor_THz": 94.0, "log10_of_the_rate_per_second": {"HSE06": 10.1, "DD-PBE0": 9.9, "HISS": 7.2, "HSE06, relaxed": 10.1}, "range_in_decades": 2.8, "H's_rate_over_D's": 1.1}}, "notes": ["No rate is given where the highest saddle counted, with its zero-point energy, is under 2kT, or where it would pass kT/h, as the theory then fails."]}, {"hop": "from H on metal to a hydroxyl", "saddles_on_the_way": 1, "H_moves_Å": [2.6], "film's_change": {"furthest_move": "In by 0.71 Å", "move_over_0.5_Å": "2 In and 2 O", "bonds_broken": "2 In–O", "bonds_made": "3 In–O"}, "saddle": {"its_unstable_mode_moves_most": "H", "hydrogen": [{"nearest_O_Å": 1.6, "its_metals": "In at 1.73 Å (3 O)", "Bader_charge_e": -0.05}], "atoms_within_3.5_Å_of_the_moving_H_xyz": "H 0.00 0.00 0.00; O -0.19 1.48 -0.57; In -1.35 -0.79 0.74; O 1.74 -0.27 2.06; Ga 0.48 2.58 0.68; In 0.17 0.99 -2.55; O -0.30 1.78 2.25; Ga 2.28 -1.57 -1.30; O 2.98 0.09 -0.82; O 1.20 -0.89 -2.70; Ga 2.94 0.58 0.91; O -2.70 -1.87 -0.45; O -3.19 0.47 0.80; O 2.15 -2.52 0.30; O -1.87 0.29 -2.81; O 2.31 2.33 0.99", "imaginary_wavenumber_cm⁻¹": 907}, "end": {"hydrogen_is": "a hydroxyl", "hydrogen": [{"nearest_O_Å": 0.986, "next_O_Å": 2.57, "between_those_O_Å": 2.83, "nearest_O's_metals": "Ga at 1.86 Å (4 O), In at 2.18 Å (6 O)", "Bader_charge_e": 0.49}], "trapped_electrons": {"of_the_highest_filled_level": "In with 4 O has 31% (and gains 0.95 e)"}}, "end_over_the_start_eV": {"r²SCAN": 0.28, "HSE06": 0.39, "DD-PBE0": 0.43, "HISS": 0.77, "HSE06, relaxed": 0.37}, "barrier_eV": {"r²SCAN": 1.2, "HSE06": 1.37, "DD-PBE0": 1.4, "HISS": 1.68, "HSE06, relaxed": 1.34}, "barrier's_range_across_methods": {"eV": 0.49, "percent_of_their_mean": 35}, "zero-point_change_eV": -0.1, "rates": {"100 °C": {"prefactor_THz": 1100.0, "log10_of_the_rate_per_second": {"HSE06": -3.4, "DD-PBE0": -3.8, "HISS": -7.7, "HSE06, relaxed": -3.1}, "range_in_decades": 4.6, "H's_rate_over_D's": 2.1}, "250 °C": {"prefactor_THz": 520.0, "log10_of_the_rate_per_second": {"HSE06": 1.6, "DD-PBE0": 1.3, "HISS": -1.5, "HSE06, relaxed": 1.8}, "range_in_decades": 3.3, "H's_rate_over_D's": 1.7}, "400 °C": {"prefactor_THz": 380.0, "log10_of_the_rate_per_second": {"HSE06": 4.4, "DD-PBE0": 4.1, "HISS": 2.0, "HSE06, relaxed": 4.5}, "range_in_decades": 2.5, "H's_rate_over_D's": 1.6}}, "notes": ["At the saddle, in r²SCAN, the highest filled level lies over the conduction edge or within 0.3 eV of it, so in a larger cell the band may take its electrons.", "At the end, in r²SCAN and HSE06, the highest filled level lies over the conduction edge or within 0.3 eV of it, so in a larger cell the band may take its electrons."]}]}], "note_on_the_runs": "A run of rough relaxations has up to four, with the time of all and the steps of the longest.", "run_times": ["rough r²SCAN relaxations of a search, in our DFT code, 10 runs (181 atoms): 117 to 786 s each on 8 vCPUs (AMD EPYC, Intel Xeon).", "rough r²SCAN bands, with their saddles and descents, in our DFT code, 51 runs (181 atoms): 108 to 2,534 s each on 8 vCPUs (AMD EPYC, Intel Xeon).", "r²SCAN saddle search and single point, in our DFT code, 6 runs (181 atoms): 206 to 296 s each on 8 vCPUs (AMD EPYC).", "single points in HSE06, DD-PBE0, HISS, with the search for lower states, in our DFT code, 10 runs (181 atoms): 38 to 107 s each on one H200.", "HSE06 saddle search and single point, in our DFT code, 5 runs (181 atoms): 30 to 38 s each on one H200.", "r²SCAN relaxation and single point, in our DFT code, 5 runs (181 atoms): 167 to 240 s each on 8 vCPUs (AMD EPYC).", "HSE06 relaxation and single point, in our DFT code, 5 runs (181 atoms): 22 to 28 s each on one H200.", "the whole cell's rough r²SCAN force constants, by finite differences, in our DFT code, 7 runs (181 atoms): 177 to 211 s each on one H200."]}